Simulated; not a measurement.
{"formula": "Na3Ca3OsO8", "space_group": "R-3m", "property": "relaxed structure and formation energy", "method": {"name": "r²SCAN", "program": "dft", "known_error": "On oxides and halides in our tests, it missed measured formation enthalpies by 0.07 eV per atom and volumes by 1% on average. Its competing phases and elements may have used any of our builds. Put on one zero, their energies agreed within 0.13 meV per atom in nine of ten, but about one magnetic run in fifty ended in another state."}, "notes": ["A learned potential took the relaxation's first steps, and DFT finished it. No distortion of lower symmetry was looked for, except any that an order of spins or orbitals brings, so the crystal may be unstable against one.", "The values with spin–orbit coupling rest on a further run, with no atom moved and the spins started along c. All the others leave it out.", "The hull is built from a list of measured and predicted phases of these elements, in the same method. Most of those were relaxed by a learned potential and then loosely by DFT, which in a few left the potential's cell as it was.", "In our tests the cohesive energies of 22 transition metals missed by 0.4 eV per atom on average, and a compound carries its elements' errors in proportion.", "A label such as O1 counts that element's sites, in the structure's order.", "The formation energy is relative to bcc Na, fcc Ca, hcp Os and O₂ molecules.", "Our list of phases has no other structure of this formula, so none was compared.", "The magnetic orders were compared without spin–orbit coupling, which is strong on Os, and can change which is lowest.", "r²SCAN can choose the wrong magnetic order, or give one to a crystal that really has none."], "caution": "Some of these results are doubtful; see the notes after them.", "values": {"formation_energy_eV_per_atom": -2.182, "energy_above_hull_meV_per_atom": 49, "cohesive_energy_eV_per_atom": 4.87, "band_gap_eV": 0.09, "gap_is_direct": false, "least_direct_gap_eV": 0.17, "density_g_per_cm3": 4.01, "volume_Å3_per_atom": 14.02, "magnetic_order": "ferromagnetic", "kind_of_order_is_decided_in_this_method": false, "net_moment_μB_per_formula_unit": 1.0, "formation_energy_with_spin_orbit_eV_per_atom": -2.185, "band_gap_with_spin_orbit_eV": 0.0, "dimensions_of_bonding": 3, "is_polar": false, "nearest_neighbours_Å": {"Os–O": 1.9, "Ca–O": 2.27, "Na–O": 2.43}, "neighbours": {"Na": "6 O (4 at 2.43 and 2 at 2.46 Å) [NaO₆ octahedron, angles 68 to 112°]", "Ca": "6 O (2 at 2.27 and 4 at 2.38 Å) [CaO₆ octahedron, angles 68 to 112°]", "Os": "6 O at 1.90 Å [OsO₆ octahedron]", "O1": "3 Ca at 2.27 Å and 3 Na at 2.46 Å", "O2": "1 Os at 1.90 Å, 2 Ca at 2.38 Å and 2 Na at 2.43 Å"}, "shortest_distances_of_other_pairs_Å": {"Na–Ca": 3.34, "Na–Os": 3.34, "Na–Na": 3.34, "Ca–Ca": 3.34, "Ca–Os": 3.34}, "lowest_mixture_of_other_formulas": [{"formula": "Na5OsO6", "space_group": "C2/m", "share_of_atoms": 0.4, "formation_energy_eV_per_atom": -1.619, "structure_is_from": "the Materials Project"}, {"formula": "NaCa2OsO6", "space_group": "P2_1/c", "share_of_atoms": 0.333, "formation_energy_eV_per_atom": -2.177, "structure_is_from": "Alexandria"}, {"formula": "CaO", "space_group": "Fm-3m", "share_of_atoms": 0.267, "formation_energy_eV_per_atom": -3.219, "structure_is_from": "the Materials Project"}], "energy_above_that_mixture_meV_per_atom": 49}, "structure": {"cell": {"a": 6.677, "c": 16.344}, "sites": [["Na", "9d", 0.5, 0, 0.5], ["Ca", "9e", 0.5, 0, 0], ["Os", "3a", 0, 0, 0], ["O", "6c", 0, 0, 0.26], ["O", "18h", 0.1358, 0.8642, 0.0653]], "relaxed_in": "r²SCAN", "before_relaxation": {"source": "a calculated one from the Alexandria database", "space_group": "R-3m", "cell": {"a": 6.747, "c": 16.594}, "sites": [["Na", "9d", 0.5, 0, 0.5], ["Ca", "9e", 0.5, 0, 0], ["Os", "3a", 0, 0, 0], ["O", "6c", 0, 0, 0.261], ["O", "18h", 0.1361, 0.8639, 0.0657]]}}, "notes_on_the_results": {"notes": ["Through its 6 O, Na shares edges with 4 Na, 4 Ca and 2 Os, and corners with 6 Ca. Through its 6 O, Ca shares edges with 4 Na, 4 Ca and 2 Os, and corners with 6 Na. Through its 6 O, Os shares edges with 6 Na and 6 Ca.", "The magnetic order is undecided, since the lowest states are too close to rank with confidence.", "The band gap is indirect, from a point near k = (0.4, 0.2, 0.5) to Γ. Both edges of the gap belong to the majority spin. The least direct gap within one spin lies at the zone-boundary point k = (0.5, 0, 0.5). Here k is in the reciprocal axes of the conventional cell.", "With spin–orbit coupling it has no gap, as the valence and conduction bands, of both spins together, overlap by at least 0.02 eV.", "Without a U, the gap in r²SCAN of a compound with moments on an open d shell can be several times too narrow."]}, "run_times": {"relaxation_and_ground_state": ["The learned potential PET-MAD, first guess at the structure, which DFT may not use (15 atoms): 7 s on 4 vCPUs (Intel Xeon).", "r²SCAN single point, 8 runs (15 atoms): from 8 s (108 k-points, light settings) to 23 s (4×4×4 k-mesh, spin-polarised, light settings) on 4 vCPUs (Intel Xeon), summing to 2.1 min.", "r²SCAN single point, 10 runs (spin-polarised): from 7 s (30 atoms, 49 k-points, light settings) to 54 s (30 atoms, 256 k-points) on 16 vCPUs (Intel Xeon), summing to 3.7 min.", "r²SCAN relaxation, 4 runs (spin-polarised): from 10 s (15 atoms, 6×6×6 k-mesh, 6 steps) to 65 s (15 atoms, 192 k-points, 10 steps) on 16 vCPUs, summing to 3.2 min.", "r²SCAN single point with band energies, 2 runs (15 atoms, 432 k-points, spin-polarised): 19 s (bands at 112 k-points) and 24 s (bands at 20 k-points) on 16 vCPUs (Intel Xeon).", "r²SCAN single point with band energies (15 atoms, 5×5×5 k-mesh, bands at 12 k-points, spin-polarised): 26 s on 4 vCPUs (Intel Xeon).", "r²SCAN+SOC single point with band energies (15 atoms, 5×5×5 k-mesh, bands at 12 k-points): 11 s on 16 vCPUs (AMD EPYC).", "Together these used 2.3 vCPU-hours."]}}